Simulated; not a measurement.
{"formula": "Zr2MnRu", "space_group": "P4/mmm", "property": "Mössbauer parameters", "of": {"nucleus": "99Ru"}, "method": {"name": "r²SCAN", "program": "dft", "known_error": "In our tests its isomer shifts missed 11 measured ones by 0.06 mm/s on average, of a range of 1.9."}, "notes": ["The parameters are for atoms at rest. Velocities are for the γ ray of 89.4 keV. The coupling is eQVzz, for the excited level's tabulated quadrupole moment Q of +231 mb (Stone, IAEA, INDC(NDS)-0833, 2021).", "The hyperfine field rests on the calculated magnetic order, leaves out its orbital and dipolar parts, which can be as large, and isn't given as a value. In our tests on two oxides, with parallel spins, it was 0.9 and 2.9 times the measured one.", "The isomer shift is against Ru metal, from the density at the nucleus by a straight line that is fitted to the measured shifts of 11 sites. Four of those are complex ions, which we calculated in salts of our own choice. We haven't compared this nucleus's calculated couplings with measured ones.", "The gradients are those of the magnetic state, whose order, uneven filling of the orbitals or slight distortion can give a site a gradient or an asymmetry that the structure's symmetry forbids.", "The remaining notes are on the crystal's structure and ground state.", "r²SCAN can give a metal moments that are too large, or that the real one lacks, and can choose the wrong order."], "structure": {"cell": {"a": 4.652, "c": 3.253}, "sites": [["Zr", "2e", 0, 0.5, 0.5], ["Mn", "1a", 0, 0, 0], ["Ru", "1c", 0.5, 0.5, 0]], "relaxed_in": "r²SCAN", "starting_structure": "a calculated one from the Alexandria database"}, "values": {"sites": {"Ru": {"isomer_shift_mm_per_s": 0.08, "quadrupole_coupling_mm_per_s": -0.17, "Vzz_1e21_V_per_m2": -2.2, "asymmetry": 0, "Vzz_axis": "along c", "contact_hyperfine_field_T": null}}}, "ground_state": {"method": "r²SCAN", "program": "dft", "energy_above_hull_meV_per_atom": 90, "magnetic_order": "antiferromagnetic"}, "notes_on_the_results": {"notes": ["At Ru the calculation gives a contact hyperfine field of zero.", "By Löwdin's projections, Ru's d orbitals hold 7.43 electrons, and dxy + dx²−y² − (dxz + dyz)/2 − dz² is −0.01, with z along the axis of Vzz. These counts move charge from anions to cations, so they compare only between sites with like neighbours, and to about 0.03 electron. A positive imbalance makes Vzz more positive, but uneven p orbitals, which aren't counted, often outweigh it."]}, "run_times": {"this_property": ["r²SCAN single point with electric field gradients, 2 runs (8 atoms, spin-polarised): 10 s (1,274 k-points) and 47 s (2,754 k-points) on 16 vCPUs.", "r²SCAN single point (8 atoms, 648 k-points, spin-polarised): 50 s on 4 vCPUs (Intel Xeon).", "Together these used 19 vCPU-minutes."]}}